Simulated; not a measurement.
{"formula": "CsTa3O6(SeO3)2", "space_group": "P-3m1", "property": "relaxed structure and ground state", "method": {"name": "r²SCANh", "program": "dft", "in_general": "The crystal is relaxed with density functional theory in a plane-wave PAW code, using r²SCANh, a hybrid of r²SCAN with a tenth of exact exchange, with spin. DFT starts from a learned potential's guess (PET-MAD or PET-OMat) where that lies near the starting structure, and from the starting structure too where the guess goes far. A few collinear magnetic orders are tried wherever a moment survives, and the relaxation keeps the starting symmetry unless such an order lowers it. All this is at 0 K, for perfectly ordered crystals, without zero-point energy, spin–orbit coupling, a Hubbard U or long-range dispersion forces. Here r²SCAN relaxes each crystal first and searches its magnetic orders. r²SCANh then relaxes it again on a coarser k-mesh, and its energy is corrected to the usual mesh by the change that r²SCAN shows between the two. That leaves an error of about 2 meV per atom in an insulator, and up to 20 in a metal. Where both functionals give a crystal no moments and a gap of over 0.15 eV, and r²SCAN shows that the coarser mesh displaces its structure, that is corrected in the same way."}, "structure": {"cell": {"a": 5.537, "c": 10.648}, "sites": [["Cs", "1a", 0, 0, 0], ["Ta", "1b", 0, 0, 0.5], ["Ta", "2d", "1/3", "2/3", 0.302], ["Se", "2d", "1/3", "2/3", 0.7497], ["O", "6i", 0.1658, 0.8342, 0.3919], ["O", "6i", 0.4921, 0.5079, 0.8224]], "relaxed_in": "r²SCANh", "starting_structure": "a measured one from the Crystallography Open Database", "before_relaxation": {"space_group": "P-3m1", "cell": {"a": 5.515, "c": 10.571}, "sites": [["Cs", "1a", 0, 0, 0], ["Ta", "1b", 0, 0, 0.5], ["Ta", "2d", "1/3", "2/3", 0.3004], ["Se", "2d", "1/3", "2/3", 0.7527], ["O", "6i", 0.166, 0.834, 0.3913], ["O", "6i", 0.4934, 0.5066, 0.8253]]}}, "values": {"volume_Å3_per_atom": 15.71, "density_g_per_cm3": 6.02, "formation_energy_eV_per_atom": -2.324, "band_gap_eV": 4.03, "least_direct_gap_eV": 4.03, "magnetic_order": "none"}, "measured": ["Measured at an unlisted temperature: a = 5.515 Å and c = 10.571 Å (Cao et al., Inorganic Chemistry, 2015; COD 4343180). The relaxed volume is 1.5% larger. In the measured cell, the relaxed fractional coordinates put every atom within 0.04 Å of its measured place."], "notes_on_the_results": {"notes": ["Relaxed CsTa₃O₆(SeO₃)₂: space group P-3m1, 18 atoms in the primitive cell, 15.71 Å³ per atom, 6.02 g/cm³", "Neighbours: Cs has 12 O at 3.35 Å. Ta1 has 6 O at 1.96 Å [TaO₆ octahedron]. Ta2 has 6 O (3 at 1.87 and 3 at 2.13 Å) [TaO₆ octahedron, uneven bonds, angles 86 to 96°]. Se has 3 O at 1.71 Å [SeO₃ trigonal pyramid]. O1 has 2 Ta at 1.87 and 1.96 Å (175° apart). O2 has 1 Se at 1.71 Å, 1 Ta at 2.13 Å (Se–O–Ta 115°) and 2 Cs at 3.35 Å. The shortest Ta–Ta distance is 3.83 Å.", "Formation energy: −2.324 eV per atom, from bcc Cs (space group Im-3m), bcc Ta (space group Im-3m), trigonal Se (space group P3_121) and O₂ molecules.", "Magnetism: no moments.", "r²SCAN had relaxed the crystal to 15.80 Å³ per atom.", "Band gap (r²SCANh): 4.03 eV, direct, at Γ. On this structure r²SCAN's gap is 3.20 eV, and direct."]}, "run_times": {"this_calculation": ["r²SCAN single point, 4 runs (18 atoms): from 10 s (18 k-points) to 20 s (196 k-points) on 4 vCPUs (Intel Xeon), summing to 62 s.", "r²SCAN relaxation (18 atoms, 48 k-points, 6 steps): 15 s on 4 vCPUs (Intel Xeon).", "r²SCANh relaxation (18 atoms, 18 k-points, 6 steps): 43 s on 16 vCPUs (Intel Xeon).", "r²SCAN single point with band energies (18 atoms, 48 k-points, bands at 51 k-points): 9 s on 16 vCPUs (AMD EPYC).", "r²SCAN single point with band energies (18 atoms, 48 k-points, bands at 3 k-points): 9 s on 4 vCPUs (Intel Xeon).", "r²SCANh single point with band energies (18 atoms, 36 k-points, bands at 1 k-point): 22 s on 16 vCPUs (AMD EPYC).", "Together these used 25 vCPU-minutes."]}}